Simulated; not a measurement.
{"formula": "Ba2PO3N", "space_group": "Pnma", "property": "elastic stiffness", "method": {"name": "r²SCAN, from the stresses under strains of about 1% with the atoms relaxed, at 0 K", "program": "dft", "known_error": "In our tests of r²SCAN on semiconductors and insulators without moments, the bulk modulus was typically 6% from the measured one (167 crystals), and the shear modulus 4%, mostly too high (57)."}, "notes": ["The constants are the independent ones, in Voigt's notation, with x along a and y in the plane of a and b.", "The first three moduli are a polycrystal's, as Hill's means of Reuss's and Voigt's bounds, and they give the sound speeds and the Debye temperature. The hydrostatic bulk modulus is a single crystal's, in the limit of zero pressure. The minimum conductivity is Cahill's estimate of what vibrations alone would carry in the same solid fully disordered, at high temperature, and isn't the crystal's.", "An elastically stable crystal can still have unstable vibrations.", "The remaining notes are on the crystal's structure and ground state.", "The gap in r²SCAN is typically 20 to 30% too narrow, by our tests."], "structure": {"cell": {"a": 7.567, "b": 5.771, "c": 10.287}, "sites": [["Ba", "4c", -0.0025, 0.25, 0.1956], ["Ba", "4c", 0.3413, 0.25, 0.9147], ["P", "4c", 0.2704, 0.25, 0.5778], ["O", "4c", 0.4785, 0.25, 0.5825], ["O", "8d", 0.2107, 0.0323, 0.6601], ["N", "4c", 0.1835, 0.25, 0.438]], "relaxed_in": "r²SCAN", "starting_structure": "a calculated one from the Open Quantum Materials Database"}, "values": {"bulk_modulus_GPa": 79.6, "shear_modulus_GPa": 40.6, "young_modulus_GPa": 104, "poisson_ratio": 0.28, "elastically_stable": true, "elastic_constants_GPa": {"C11": 149, "C12": 57.3, "C13": 52.5, "C22": 125, "C23": 49.2, "C33": 128, "C44": 32.4, "C55": 44.6, "C66": 47.2}, "density_g_per_cm3": 5.44, "hydrostatic_bulk_modulus_GPa": 79.3, "bulk_modulus_bounds_GPa": [79.3, 80.0], "shear_modulus_bounds_GPa": [40.2, 41.0], "universal_anisotropy_index": 0.11, "bulk_over_shear_modulus": 1.96, "young_moduli_along_x_y_z_GPa": [114, 95.2, 101], "linear_compressibilities_along_x_y_z_per_TPa": [3.28, 4.66, 4.67], "longitudinal_sound_speed_km_per_s": 4.96, "transverse_sound_speed_km_per_s": 2.73, "mean_sound_speed_km_per_s": 3.05, "debye_temperature_K": 360, "minimum_lattice_thermal_conductivity_W_per_m_K": 0.91}, "ground_state": {"method": "r²SCAN", "program": "dft", "energy_above_hull_meV_per_atom": 0, "magnetic_order": "none"}, "run_times": {"this_property": ["r²SCAN relaxation in a fixed cell for the elastic constants, 7 runs (28 atoms, 54 k-points): from 9 s (1 step) to 25 s (5 steps) on 16 vCPUs (AMD EPYC), summing to 2.5 min."]}}